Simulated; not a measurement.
{"formula": "Y3Ir4P4", "space_group": "Immm", "property": "Mössbauer parameters", "of": {"nucleus": "193Ir"}, "method": {"name": "r²SCAN", "program": "dft", "known_error": "These runs use's own PAW data, which differ from the ground state's."}, "notes": ["Spin–orbit coupling is left out, which can move the gradients at and beside Ir. In our tests it moved some heavy elements' by next to nothing, and Bi's in Bi₂Se₃ by over half."], "structure": {"cell": {"a": 3.931, "b": 4.049, "c": 23.795}, "sites": [["Y", "2a", 0, 0, 0], ["Y", "4j", 0.5, 0, 0.3543], ["Ir", "4i", 0, 0, 0.2456], ["Ir", "4j", 0.5, 0, 0.0951], ["P", "4i", 0, 0, 0.4507], ["P", "4j", 0.5, 0, 0.1912]], "relaxed_in": "r²SCAN", "starting_structure": "a guess, made by putting other elements into another crystal's structure, and relaxing or resizing it with learned potentials"}, "values": {"sites": {"Ir1": {"isomer_shift_mm_per_s": -0.67, "quadrupole_splitting_mm_per_s": -1.19, "Vzz_1e21_V_per_m2": -7.56, "asymmetry": 0.34, "Vzz_axis": "along c"}, "Ir2": {"isomer_shift_mm_per_s": 0.54, "quadrupole_splitting_mm_per_s": 5.68, "Vzz_1e21_V_per_m2": 36.7, "asymmetry": 0.16, "Vzz_axis": "along a"}}, "mean_isomer_shift_mm_per_s": -0.07}, "ground_state": {"method": "r²SCAN", "program": "dft", "energy_above_hull_meV_per_atom": 18, "magnetic_order": "none"}, "notes_on_the_results": {"notes": ["The parameters are for atoms at rest. Velocities are for the γ ray of 73 keV. The splitting has the sign of eQVzz, for the ground level's tabulated quadrupole moment Q of +751 mb (Stone, IAEA, INDC(NDS)-0833, 2021). A site's number counts its element's sites in the structure's order.", "By Löwdin's projections in the DFT code, Ir1's d orbitals hold 8.07 electrons, and dxy + dx²−y² − (dxz + dyz)/2 − dz² is −0.14, with z along the axis of Vzz; Ir2's d orbitals hold 8.17 electrons, and dxy + dx²−y² − (dxz + dyz)/2 − dz² is −0.23, with z along the axis of Vzz. These counts move charge from anions to cations, so they compare only between sites with like neighbours, and to about 0.03 electron. A positive imbalance makes Vzz more positive, but uneven p orbitals, which aren't counted, often outweigh it.", "The isomer shift is against Ir metal, from the density at the nucleus by a straight line that is fitted to the measured shifts of 7 sites. So few sites make the known error itself unsure, and five of them are complex ions, which we calculated in salts of our own choice."]}, "run_times": {"this_property": ["r²SCAN single point with electric field gradients (11 atoms, 1,024 k-points): 42 s on 4 vCPUs (Intel Xeon).", "r²SCAN single point with electric field gradients on a coarser k-mesh as a check (11 atoms, 560 k-points): 51 s on 4 vCPUs (Intel Xeon).", "r²SCAN single point (11 atoms, 560 k-points): 11 s on 16 vCPUs (AMD EPYC).", "Together these used 9.1 vCPU-minutes."]}}